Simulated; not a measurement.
{"title": "On bare monoclinic HfO₂(-111), ZrCl₄ converts the oxide: one Hf atom leaves with Cl ligands, and the rest of the reagent stays", "sort": "conversion", "process": "A model of a step in thermal atomic layer etching. Materials and reagents are varied systematically, so this pair needn't be a known or workable etch.", "surface": "bare monoclinic HfO₂(-111). The reacting atom is one of the top Hf atoms, chosen for its low coordination. It starts with 6 O as neighbours.", "notation": "Each energy is that of its equation's right side less the left, so it's negative where energy is released. What isn't in square brackets is a gas.", "series": [{"series": "On oxides, ZrCl₄ converts the oxide: a metal atom leaves with Cl ligands, and the rest of the reagent stays", "what_changes": "the surface", "here": "bare monoclinic HfO₂(-111)"}, {"series": "On bare monoclinic HfO₂(-111), a reagent converts the oxide: one Hf atom leaves with Cl ligands, and the rest of the reagent stays", "what_changes": "the reagent", "here": "ZrCl₄"}, {"series": "On bare monoclinic HfO₂(-111), MCl₄ converts the oxide: one Hf atom leaves with Cl ligands, and the rest of the reagent stays", "what_changes": "the central atom M", "here": "Zr"}], "method": {"slab": "The slab was cut from the bulk crystal, with 3 trilayers, of which the lowest is held. Its back is bare and relaxed. For this record DFT relaxed all but the 36 held atoms of the slab's 108 (Hf₃₆O₇₂), in a periodic cell of 11.87 by 12.09 Å at 114° (1.31 nm²) that is 27.5 Å high.", "dft": "Plane-wave PAW DFT in our DFT code, with a cutoff of 570 eV (around which the plane waves fade out), the Γ point alone, Gaussian smearing of 0.02 eV and a dipole correction. Each gas is one molecule in a box, at the same cutoff. Structures were converged on r²SCAN+rVV10's own forces, to 0.03 eV/Å unless a doubt says otherwise, by our optimiser, in which a learned potential only chooses the next point. Each energy is then a single point with a search for lower electronic states, magnetic ones included. The values in HSE06-D3(BJ), rev-vdW-DF2, RPBE and ωB97M-V are such single points on r²SCAN+rVV10's structures, and not those methods' own minima or saddles. RPBE has no dispersion term, so can put a state that dispersion binds, as it does a large adsorbed molecule, far too high.", "search": "Each changed surface was searched with the potential PET-MAD-S 1.6, learned from r²SCAN without spin, with D3(BJ) added, in 432 relaxations from random starts, short hot dynamics, ligands placed anew and hops of anions. Only forms in which every ligand is whole and bonded to some metal atom or the new centre, and no other metal atom has moved by over 1.6 Å, were counted. Those counts include a deeper search, from new starts and with more moves of anions, for the surface with 1 Zr in place of its Hf atom. Molecules' shapes and spins were searched with the learned potential OrbMol-v2. DFT relaxed the lowest one or few of each, and its own lowest is given. A lower form may exist."}, "known_errors": ["This sort of step hasn't been checked against measurements on surfaces.", "A search with twice the effort and another seed led DFT to a form of one of the changed surfaces over 0.1 eV lower in 11 of 46 repeated cases (by up to 1.33 eV). Those repeats were made without any deeper search. On halides, slabs with 1.5 to 2.1 times the atoms changed 12 cases' energies by 0.076 eV on average (2.1% of their mean size), and by at most 0.22. VASP, on the same structures and where it found the same total moments, changed 26 cases' energies by 0.035 eV on average (1.3% of their mean size), and by at most 0.18. A finer k-mesh changed 24 cases' energies by 0.007 eV on average (0.2% of their mean size), and by at most 0.08.", "With two or more ligands on the atom, one search alone can miss a far lower form. ", "Molecules and crystals passed our check of the changes between like cases, against measured or tabulated enthalpies, which include the vibrations that these energies lack. r²SCAN+rVV10's mean errors, with their shares of the enthalpies' mean size, were 0.17 eV (5%) for 19 sublimations of halides, 0.10 eV (9%) for 13 gaseous dimers and adducts, 0.31 eV (33%) for 9 gas reactions that each exchange two to four F for Cl (half of it from InF₃ alone) and 0.33 eV (35%) for 4 reactions that form gaseous acetylacetonates. In the first two groups its values mostly lie above the enthalpies. On r²SCAN+rVV10's structures the four shares were 4, 8, 50 and 52% in HSE06-D3(BJ); 11, 10, 39 and 46% in rev-vdW-DF2; 43, 42, 41 and 53% in RPBE; 4, 5, 35 and 24% in ωB97M-V.", "Energies are electronic ones, extrapolated to no smearing, with no zero-point, thermal or entropy terms and no spin–orbit coupling. They hold for this slab and coverage, and the slab's size wasn't varied for this case.", "These are differences between minima. No barrier was calculated, nor any decomposition of the ligands, and each gas is the one written molecule, though some would condense or form larger ones.", "A conversion counts from the free reagent and the bare surface, so it includes the binding of all that stays. The merely adsorbed reagent may lie far lower, so a negative value doesn't show that the oxide is etched."], "values": [{"quantity": "energy of the conversion", "definition": "[the starting surface] + ZrCl₄ → [the surface with 1 Zr in place of its Hf atom] + HfCl₄", "eV": {"r²SCAN+rVV10": 0.02, "HSE06-D3(BJ)": -0.05, "rev-vdW-DF2": -0.01, "RPBE": 0.01, "ωB97M-V": -0.03}, "agreement": "The 4 methods with dispersion lie on both sides of zero, and span 0.07 eV."}], "states": {"about": "All of these are r²SCAN+rVV10's, unless a key names another method. An atom's number is its place in the cell, and a bonded neighbour is any atom within about 1.3 times the sum of the covalent radii. A slab's gap and edges are those of the whole thin slab at its k-points, surface states and underside included, so they aren't the material's own. Where a molecule has no bound empty level, its LUMO is a state of its box. The dipole is the whole cell's, and is positive where its positive end is on top. Numbers differ from state to state. Positions are those of the reacting atom, its ligands and their bonded neighbours, or of the atoms around a vacancy, with the vacuum along +z.", "each": [{"state": "the starting surface", "formula": "Hf₃₆O₇₂", "bonded_neighbours_Å": {"Hf99": "O106 1.97, O75 1.99, O96 2.11, O78 2.24, O102 2.26, O105 2.26"}, "bonds_that_tie_it_to_the_surface_Å": {"Hf99": [1.97, 1.99, 2.11, 2.24, 2.26, 2.26]}, "bader_charges_e": {"Hf99": 2.69}, "gap_eV": {"r²SCAN+rVV10": 4.56, "HSE06-D3(BJ)": 5.67}, "band_edges_from_the_vacuum_eV": {"r²SCAN+rVV10": {"highest_filled": -6.86, "lowest_empty": -2.3}, "HSE06-D3(BJ)": {"highest_filled": -7.54, "lowest_empty": -1.87}}, "dipole_e_Å": 0.0, "positions_Å": "O75 -0.26 2.71 12.28; O78 -3.05 3.57 12.62; O96 0.09 5.15 13.83; Hf99 -1.19 3.47 13.87; O102 -2.40 1.60 14.22; O105 -2.34 5.36 14.33; O106 0.33 2.60 14.77"}, {"state": "ZrCl₄", "formula": "ZrCl₄", "bonded_neighbours_Å": {"Zr1": "Cl5 2.32, Cl2 2.32, Cl4 2.32, Cl3 2.32"}, "bader_charges_e": {"Zr1": 2.35, "Cl5": -0.59}}, {"state": "the surface with 1 Zr in place of its Hf atom", "formula": "Hf₃₅ZrO₇₂", "bonded_neighbours_Å": {"Zr108": "O105 1.96, O75 2.01, O96 2.12, O78 2.27, O104 2.28, O101 2.28"}, "bonds_that_tie_it_to_the_surface_Å": {"Zr108": [1.96, 2.01, 2.12, 2.27, 2.28, 2.28]}, "bader_charges_e": {"Zr108": 2.65}, "gap_eV": {"r²SCAN+rVV10": 4.49, "HSE06-D3(BJ)": 5.61}, "band_edges_from_the_vacuum_eV": {"r²SCAN+rVV10": {"highest_filled": -6.85, "lowest_empty": -2.36}, "HSE06-D3(BJ)": {"highest_filled": -7.53, "lowest_empty": -1.93}}, "dipole_e_Å": 0.01, "positions_Å": "O75 -0.26 2.70 12.29; O78 -3.06 3.57 12.63; O96 0.10 5.16 13.85; O101 -2.41 1.58 14.24; O104 -2.34 5.38 14.33; O105 0.34 2.60 14.78; Zr108 -1.18 3.47 13.90"}, {"state": "HfCl₄", "formula": "HfCl₄", "bonded_neighbours_Å": {"Hf1": "Cl5 2.30, Cl4 2.30, Cl2 2.30, Cl3 2.30"}, "bader_charges_e": {"Hf1": 2.39, "Cl2": -0.6, "Cl3": -0.6, "Cl4": -0.6, "Cl5": -0.6}, "homo_lumo_gap_eV": {"r²SCAN+rVV10": 5.88, "HSE06-D3(BJ)": 6.82}, "positions_Å": "Hf1 7.74 7.34 7.63; Cl2 6.15 6.39 6.27; Cl3 7.35 9.60 7.80; Cl4 7.63 6.39 9.72; Cl5 9.83 6.98 6.74"}]}, "run_times": ["r²SCAN+rVV10 relaxation in our DFT code, with the learned potential PET-MAD choosing the steps, 2 runs (108 atoms): 40 to 88 s each on 16 vCPUs (AMD EPYC, Intel Xeon).", "r²SCAN+rVV10 single point in our DFT code, with a search for lower electronic states, 2 runs (108 atoms): 88 to 108 s each on 16 vCPUs (AMD EPYC).", "search for low forms with the learned potential PET-MAD and D3(BJ), 3 runs (108 to 111 atoms): 1,664 to 3,796 s each on 16 vCPUs (AMD EPYC, Intel Xeon).", "search for low forms with the learned potential PET-MAD and D3(BJ), 2 runs (108 to 111 atoms): 1,807 to 2,414 s each on 32 vCPUs (AMD EPYC).", "rev-vdW-DF2 single point in our DFT code, with a search for lower electronic states, 2 runs (108 atoms): 42 to 77 s each on 16 vCPUs (AMD EPYC).", "RPBE single point in our DFT code, with a search for lower electronic states, 2 runs (108 atoms): 41 to 43 s each on 16 vCPUs (AMD EPYC).", "HSE06-D3(BJ) single point in our DFT code, with a search for lower electronic states (108 atoms): 19 s on one H200.", "ωB97M-V single point in our DFT code, with a search for lower electronic states (108 atoms): 45 s on one H200.", "search for a molecule's low forms with the learned potential OrbMol-v2, 2 runs (5 atoms): 9 to 11 s each on 8 vCPUs (Intel Xeon).", "r²SCAN+rVV10 relaxation of a molecule in our DFT code, with the learned potential OrbMol-v2 choosing the steps, 2 runs (5 atoms): 17 s each on 16 vCPUs (AMD EPYC).", "r²SCAN+rVV10 single point of a molecule in our DFT code, with a search for lower electronic states, 2 runs (5 atoms): 36 to 41 s each on 8 vCPUs (AMD EPYC).", "rev-vdW-DF2 single point of a molecule in our DFT code, with a search for lower electronic states, 2 runs (5 atoms): 20 to 23 s each on 8 vCPUs (AMD EPYC).", "RPBE single point of a molecule in our DFT code, with a search for lower electronic states, 2 runs (5 atoms): 10 to 12 s each on 8 vCPUs (AMD EPYC).", "HSE06-D3(BJ) single point of a molecule in our DFT code, with a search for lower electronic states (5 atoms): 12 s on one H200.", "ωB97M-V single point of a molecule in our DFT code, with a search for lower electronic states (5 atoms): 21 s on one H100.", "HSE06-D3(BJ) single point in our DFT code, with a search for lower electronic states (108 atoms): 1,405 s on 16 vCPUs (AMD EPYC).", "ωB97M-V single point in our DFT code, with a search for lower electronic states (108 atoms): 3,673 s on 16 vCPUs (Intel Xeon).", "HSE06-D3(BJ) single point of a molecule in our DFT code, with a search for lower electronic states (5 atoms): 12 s on one H100.", "ωB97M-V single point of a molecule in our DFT code, with a search for lower electronic states (5 atoms): 16 s on one H200."]}